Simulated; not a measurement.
{"formula": "SrMnOSe", "space_group": "P2_1/m", "property": "altermagnetism and spin splitting", "method": {"name": "r²SCAN", "program": "dft", "known_error": "Its classing of a given order agreed with a second analysis for all 137 antiferromagnets in our tests, so it is as sure as the calculated order and structure."}, "notes": ["These values belong to the calculated collinear order, which may well not be the real one, and another order would have others.", "In the calculated order, spins are opposed in all of the Mn–Mn pairs at 2.97 Å and in none at 4.14 Å. The real crystal's pattern can be another.", "The remaining notes are on the crystal's structure and ground state.", "r²SCAN can choose the wrong magnetic order, or give one to a crystal that really has none."], "caution": "The crystal's structure or ground state is in some doubt; see the notes after the results.", "values": {"is_altermagnet": false, "largest_spin_moment_within_a_sphere_μB": 3.58}, "structure": {"cell": {"a": 6.951, "b": 4.144, "c": 7.058, "beta": 118.63}, "sites": [["Sr", "2e", 0.1257, 0.25, 0.3666], ["Mn", "2e", 0.5602, 0.25, 0.1704], ["O", "2e", 0.8167, 0.25, 0.4401], ["Se", "2e", 0.6797, 0.25, 0.8797]], "relaxed_in": "r²SCAN", "starting_structure": "a calculated one from the Open Quantum Materials Database"}, "ground_state": {"method": "r²SCAN", "program": "dft", "energy_above_hull_meV_per_atom": 70, "magnetic_order": "antiferromagnetic"}, "notes_on_the_results": {"notes": ["It isn't an altermagnet, since an inversion takes one spin's atoms to the other's, which makes the two spins' bands the same at every k-point. None of the orders that were searched is one.", "The remaining notes are on the crystal's structure and ground state.", "The crystal's relaxation began in space group P4/nmm with 8 atoms in the primitive cell, and didn't keep that symmetry.", "The pattern of the opposed spins is in doubt, since the order that was lowest in rougher runs seems to lack a change of structure by which the ground state gained.", "Without a U, the gap in r²SCAN of a compound with moments on an open d shell can be several times too narrow."]}}